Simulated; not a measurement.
{"property": "binding of a point defect to a dislocation", "host": "AlAs", "host_structure": "zinc-blende", "dislocation": "30° Shockley partial", "burgers_vector": "1/6⟨112⟩, 2.32 Å long", "line": "⟨110⟩", "glide_plane": "{111}", "core": "As core", "form": "glide set, with its core atoms paired along the line", "defect": "Ge in place of Al", "series": ["Substitutes for Al, and its vacancy, at the 30° Shockley partial (As core) in AlAs, by defect", "Ge in place of Al at the dislocations of AlAs, by dislocation"], "definition": "The defect's energy in the perfect crystal less that at its best place found at the core, each over the same cell without it, so that a positive value means attraction. The defect is defined by the atoms added and removed, and may take any shape. The main value has the Fermi level at the middle of each method's own gap, and on each side the charge that HSE06 makes stable there, among those found. The cores' own bands keep their filling.", "cell": "A periodic cell of 576 atoms, 16.1 Å long along the line, has two straight dislocations of opposite sign, joined by a ribbon of intrinsic stacking fault. Each lies 19 Å from the nearest other, and the cell was strained to cancel its mean stress, except along the line. The two cores are chemically unlike, and can carry opposite charges, which shifts each one's electrostatic potential. One dislocation takes the defect.", "method": "Plane-wave PAW DFT in our DFT code, at 0 K, with no vibrations or spin–orbit coupling. Every run has a cutoff of 330 eV (the middle of its fade, and below the program's default for many elements), with our DFT code's larger frozen core for As, and Gaussian smearing of 0.01 eV. r²SCAN relaxed the structures, at its own lattice. The values in HSE06 and a dielectric-dependent r²SCAN hybrid (12.1% exact exchange, which is 1/ε∞ in r²SCAN) are single points on those. Each supercell's energy follows our DFT code's search for lower electronic states, magnetic ones included. The reference is a perfect supercell of 576 atoms with the same length along the line. Forces are under 0.02 eV/Å, at the k-point (¼, ¼, ¼). Charged cells have Kumagai and Oba's correction, with r²SCAN's static permittivity (a mean of 10.3), and the two cells are aligned by the potential at the atoms farthest from the cores. A charge counts only where our own test finds its carriers bound to the defect, and not spread through the cell or along a core. A carrier that only a hybrid's own relaxation would trap is missed.", "search": "At the core the learned potential PET-MAD made 67 relaxations, from unlike sites and from random leaps. At each charge of the main search another learned potential relaxed 47 starts. DFT relaxed 39 structures: the lowest of those and some sites picked for their strain or bonding, and at other charges its own lowest and some with a bond opened. The perfect crystal was searched likewise, with 8 in DFT.", "known_errors": "This kind of calculation missed its small check against measurements. In Si, r²SCAN binds neutral O 44% and neutral B 90% more strongly than measured, and neutral Au 53% more weakly, though measurements average over sites. A weaker check of sites, mostly against images of nitride alloys, passed with 9 of 10: in eight cases in GaN, AlN and diamond (four from one experiment) r²SCAN puts the solute on the observed side of the core, as its size alone would, and in GaN it picks the dislocation that gathers more Al, but not the one that gathers more Mg. Binding energies in other hosts, and the charge levels, are unchecked. In 15 repeats, a cell with 1.8 times the atoms changed r²SCAN's binding by 0.025 eV (3%) on average, and by up to 0.08 eV (20%) for a charged dopant in GaAs. In 5, a longer line changed it by 0.016 eV (1%) on average. In 29 random cases, two searches from different seeds, one twice as wide and neither with exchanges of atoms, gave main values within 0.05 eV in 25. For a vacancy and an interstitial in SiC they differed by 0.6 and 0.7 eV (19 and 66%). In 6 cases the energy at some charge differed by over 0.1 eV, so the other charges and the levels are less sure. On 67 bindings in 14 semiconductors, r²SCAN in VASP differed by 0.024 eV (2%) on average, and at most by 0.18 eV (43%), for Cu in InP. That leaves out five in which VASP ended in another spin state, and those in which it gave no value. In 58 tests of r²SCAN, PBEsol and RPBE on small cells, these settings gave forces within 0.5% of those at 600 eV with the default cores.", "doubts": ["A charged defect's binding here includes the electrostatic potential of a charged line, which depends on the distance to the other core, and in a real crystal on its screening.", "Some of these results are doubtful; see the notes after them."], "charge": {"at_the_core": -1, "in_the_perfect_crystal": 1}, "binding_energy_eV": {"r²SCAN": 0.3, "HSE06": 0.01, "dielectric-dependent r²SCAN hybrid": 0.21}, "agreement": "At least one is within 0.03 eV of zero, so the sign is unsure. They span 0.29 eV, or 167% of their mean size.", "by_charge": {"+1": {"r²SCAN at the core": "4 As at 2.41–2.46 Å, 0.0 μB", "r²SCAN in the perfect crystal": "4 As at 2.46 Å, 0.0 μB", "binding_eV": {"r²SCAN": 0.01, "HSE06": 0.01}}, "0": {"r²SCAN at the core": "4 As at 2.40–2.47 Å, 1.0 μB", "r²SCAN in the perfect crystal": "4 As at 2.54 Å, 1.0 μB", "binding_eV": {"r²SCAN": 0.63}}, "−1": {"r²SCAN at the core": "4 As at 2.39–2.48 Å, 0.0 μB", "r²SCAN in the perfect crystal": "4 As at 2.61–2.62 Å, 0.0 μB, and metastable, as freeing carriers to a band gains 0.11 eV"}, "−2": {"r²SCAN at the core": "4 As at 2.38–2.48 Å, 1.0 μB, but not stable while the clean core is neutral, so the core itself may hold these carriers", "r²SCAN in the perfect crystal": "not calculated"}, "−3": {"r²SCAN at the core": "4 As at 2.38–2.47 Å, 0.0 μB, but not stable while the clean core is neutral, so the core itself may hold these carriers", "r²SCAN in the perfect crystal": "leaves electrons in a band"}}, "charge_levels": {"about": "Transitions between the charges that count, in eV above the perfect crystal's valence edge, so with no shallow, hydrogen-like ones. HSE06 has only the charges that r²SCAN makes stable, or nearly so, in or near its gap, at the core or in the crystal. The core's are given only within the window in which the clean core stays neutral, as judged by the clean array's bands and by opening a bond to trap two carriers.", "r²SCAN": {"crystal's_gap": 1.81, "in_the_perfect_crystal": {"+1/0": 1.57}, "window": [0.69, 1.05], "at_the_core": {"+1/−1": 0.76}, "binding_eV_with_the_Fermi_level_at_the_window's_ends": [0.01, 0.6]}, "HSE06": {"crystal's_gap": 2.09, "in_the_perfect_crystal": {"+1/0": 1.87}, "window": [0.68, 1.34], "at_the_core": {"+1/−1": 1.04}, "binding_eV_with_the_Fermi_level_at_the_window's_ends": [0.01, 0.6]}}, "by_place": {"about": "r²SCAN's binding at each unlike place that it relaxed, with the charge +1 there and in the perfect crystal. It leaves out 1 where the defect didn't hold that charge or the other dislocation changed, which may be lower.", "columns": ["x from the core's middle (Å)", "y", "the clean site's volume (% over the crystal's)", "nearest atoms", "binding (eV)"], "rows": [[-8.9, 10.0, 0.1, "4 As at 2.46–2.47 Å", 0.02, "between the dislocations"], [1.0, -6.6, -2.7, "4 As at 2.41–2.46 Å", 0.01], [5.4, 0.1, -1.6, "4 As at 2.41–2.47 Å", -0.03], [-0.2, -3.3, 0.0, "4 As at 2.41–2.50 Å", -0.11], [-0.2, -3.3, 0.6, "4 As at 2.44–2.49 Å", -0.11], [-2.4, 0.1, -0.1, "4 As at 2.43–2.50 Å", -0.12], [2.0, 0.1, -0.8, "4 As at 2.43–2.50 Å", -0.13], [1.9, 0.1, 7.8, "4 As at 2.47–2.54 Å", -0.32]]}, "structures_in_r²SCAN": {"about": "Of the main states. Atoms are given in Å from the guest, with z along the line, and at the core y normal to {111}. The crystal's nearest neighbours are 2.46 Å apart. A Löwdin charge depends on its basis, and suits only a comparison of the two places.", "clean_core": {"period_ang": 8.03, "in_8.03_ang_of_line": {"rings_of_3_4_5_or_7_atoms": {"5": 3}, "atoms_without_their_four_usual_neighbours": {"As bonded to 3 Al and 1 As": 2}}, "shortest_and_longest_bonds_ang": {"Al–As": [2.41, 2.55], "As–As": [2.53, 2.53]}, "least_and_greatest_bond_angle_deg": [91, 125]}, "at_the_core": {"ang_from_the_core's_middle": 3.2, "side": "the extra half-plane's (compressed)", "clean_site's_Voronoi_volume_percent_over_the_crystal's": 0.0, "clean_site's_neighbours": {"As": 4}, "electron's_potential_energy_at_the_clean_site_over_the_far_atoms'_eV": -0.14, "nearest_atoms": "4 As at 2.39–2.48 Å", "ang_off_its_site": 0.21, "host_atoms_that_moved_over_0.3_bonds": 2, "Lowdin_charge_e": 0.28, "moment_added_to_the_cell_muB": 0.0, "charge_correction_eV": 0.07, "atoms": ["Ge 0.00 0.00 0.00", "As -0.08 2.30 -0.64", "As -2.29 -0.85 0.23", "As 1.10 -0.78 2.06", "As 1.15 -0.89 -2.01", "Al -3.41 0.05 -1.76", "Al 3.41 0.04 1.83", "Al -2.04 3.26 0.44", "Al 2.12 3.24 -0.38", "Al 1.14 -3.26 2.04", "Al -2.29 -3.32 0.17", "Al 0.01 -0.10 -4.05", "Al 1.17 -3.35 -1.98", "Al 3.44 0.02 -2.18", "Al -3.38 0.03 2.32", "Al -0.02 0.06 4.19", "As 3.24 2.48 1.70"]}, "in_the_perfect_crystal": {"nearest_atoms": "4 As at 2.46 Å", "ang_off_its_site": 0.0, "host_atoms_that_moved_over_0.3_bonds": 0, "Lowdin_charge_e": 0.28, "moment_added_to_the_cell_muB": 0.0, "charge_correction_eV": 0.07, "atoms": ["Ge 0.00 0.00 0.00", "As -2.32 -0.82 0.00", "As 0.00 2.46 0.00", "As 1.16 -0.82 2.01", "As 1.16 -0.82 -2.01", "Al -1.18 3.28 -2.04", "Al 3.51 0.02 1.99", "Al 3.51 0.02 -1.99", "Al -3.48 0.02 -2.04", "Al -3.48 0.02 2.04", "Al -1.18 3.28 2.04", "Al 1.15 -3.31 1.99", "Al -2.30 -3.31 0.00", "Al 1.15 -3.31 -2.00", "Al 2.36 3.28 0.00", "Al -0.03 0.02 4.04", "Al -0.03 0.02 -4.04"]}}, "notes_on_the_results": {"doubts": ["Atoms over two bonds from the defect moved by up to 1.5 Å, so the core has shifted or been rebuilt, and the value holds for one defect in each 16 Å of line."]}, "run_times": ["r²SCAN relaxation of the host alone in the dipole's cell, with a search for lower electronic states, in our DFT code (576 atoms): 28 s on one H100.", "a search of a defect's sites and shapes, with the learned potential PET-MAD, 2 runs (576 atoms): 133 to 231 s each on 16 vCPUs (AMD EPYC, Intel Xeon).", "r²SCAN relaxation of the defect in the dipole's cell, with a search for lower electronic states, in our DFT code, 39 runs (576 atoms): 28 to 114 s each on one H100.", "relaxations with a learned potential, and not DFT, 9 runs (576 atoms): 3 to 22 s each on one shared H100.", "r²SCAN relaxation of the host after the guest has left, in the dipole's cell, with a search for lower electronic states, in our DFT code, 6 runs (576 atoms): 43 to 78 s each on one H100.", "HSE06 single point of the defect in the dipole's cell, with a search for lower electronic states, in our DFT code, 3 runs (576 atoms): 50 to 72 s each on one H100.", "HSE06 single point of the host alone in the dipole's cell, with a search for lower electronic states, in our DFT code (576 atoms): 48 s on one H100.", "r²SCAN relaxation of carriers that the clean core traps, in the dipole's cell, with a search for lower electronic states, in our DFT code, 2 runs (576 atoms): 32 to 42 s each on one H100.", "HSE06 single point of carriers that the clean core traps, in the dipole's cell, with a search for lower electronic states, in our DFT code (576 atoms): 60 s on one H100.", "dielectric-dependent r²SCAN hybrid single point of the defect in the dipole's cell, with a search for lower electronic states, in our DFT code (576 atoms): 70 s on one H100.", "dielectric-dependent r²SCAN hybrid single point of the host alone in the dipole's cell, with a search for lower electronic states, in our DFT code (576 atoms): 67 s on one H100.", "r²SCAN relaxation of the host alone in the perfect supercell, with a search for lower electronic states, in our DFT code (576 atoms): 24 s on one H100.", "r²SCAN relaxation of the defect in the perfect supercell, with a search for lower electronic states, in our DFT code, 8 runs (576 atoms): 27 to 69 s each on one H100.", "HSE06 single point of the defect in the perfect supercell, with a search for lower electronic states, in our DFT code, 3 runs (576 atoms): 54 to 59 s each on one H100.", "HSE06 single point of the host alone in the perfect supercell, with a search for lower electronic states, in our DFT code (576 atoms): 50 s on one H100.", "dielectric-dependent r²SCAN hybrid single point of the defect in the perfect supercell, with a search for lower electronic states, in our DFT code (576 atoms): 69 s on one H100.", "dielectric-dependent r²SCAN hybrid single point of the host alone in the perfect supercell, with a search for lower electronic states, in our DFT code (576 atoms): 72 s on one H100."]}